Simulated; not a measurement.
{"material": "monolayer PdSe₂ on ZrSiSe", "family": "contacts to monolayer semiconductors", "design": {"channel": "PdSe2", "contact": "ZrSiSe", "face": null}, "system": "monolayer PdSe₂ on ZrSiSe", "channel": "PdSe₂", "contact": "ZrSiSe", "contact_structure": "ZrSiS type", "contact_face": "(001)", "method": "One unstrained sheet on a slab of the contact, relaxed in r²SCAN+rVV10 by our DFT code, with 0.1 eV of Gaussian smearing, from a structure that the learned potential PET-MAD had chosen and relaxed. The free sheet's HSE06 band edges, with spin–orbit shifts from r²SCAN in VASP, are placed by the electrostatic potential at the sheet's innermost atoms. The values are the cells' weighted mean.", "check_against_measurements": {"summary": "Against published spectra of 18 monolayers on clean conductors (such as those of Bruix et al.), hole barriers were 0.20 eV off (root mean square, and 0.64 at worst), and the change from one channel to another 0.13 eV off, while three monolayer transistors' electron barriers (Xing et al. and Liu et al.) were 0.16 to 0.63 eV under the calculated ones. The change from one contact to another is much less sure: in those spectra it was 0.23 eV off, no better than predicting no change (0.20), and in devices, mostly of thicker flakes that were calculated as one sheet, it was 0.34 eV off against 0.42, a gain that rests on one laboratory's series, with only 5 of 14 large calculated changes measured at half their size or more. One more measured contact gave no result, as its relaxation didn't settle. A later comparison, with one spectrum each of MoSSe, WSSe, PtTe₂, phosphorene, arsenene and PbI₂ (such as that of Sakano et al.), was worse: their hole barriers were 0.38 eV off (0.73 for phosphorene), and a change of channel 0.41 eV, against 0.73 for predicting none. Beyond those, only the dichalcogenides of Mo and W, PtSe₂, InSe and GaSe were compared. The other properties, the metallic compounds and most of the other contacts weren't.", "properties": {"electron barrier": {"bar": "missed, with an error of 0.23 eV in a change of contact in spectra, against 0.20 for predicting no change, though it met the bar in devices and, over all the spectra, for a change of channel", "least_change_taken_as_resolved": "0.45 eV"}, "hole barrier": {"bar": "missed, with an error of 0.23 eV in a change of contact in spectra, against 0.20 for predicting no change, though it met the bar in devices and, over all the spectra, for a change of channel", "least_change_taken_as_resolved": "0.45 eV"}}, "failed": {"a barrier's change between two contacts, against spectra": "an error in a change of 0.23 eV, against a bar of 0.40 and 0.20 for predicting no change, though it beat that against devices"}}, "limits": "This is an ideal, clean and static contact to an undoped sheet, unlike a metal that is evaporated straight onto one. The free sheet's edges are moved rigidly, which leaves out the contact's screening of the gap and the mixing of their states. Barriers read from transistors can be far lower. Only pure Fe, Co and Ni have spin, and no charge density wave is looked for, though a contact's free top layer can relax into one. The sheet can shift one thin slab's work function by up to about 0.3 eV.", "definitions": "The electron barrier is the sheet's conduction edge less the Fermi level, and the hole barrier the Fermi level less its valence edge. The spacing is between the two facing planes of atoms. The work of separation parts the two without letting either relax.", "free_sheet": {"structure": "pentagonal", "lattice_A": [5.642, 5.847], "ionisation_energy_eV": 5.971, "electron_affinity_eV": 3.726}, "values": {"electron_barrier_eV": 1.221, "hole_barrier_eV": 1.024, "work_function_of_slab_underside_eV": 4.906, "vacuum_level_change_on_adding_sheet_eV": 0.072, "rigid_work_of_separation_J_per_m2": 0.279, "spacing_between_outer_planes_A": 3.162}, "cells": [{"contact_thickness": "2 layers", "contact_strains": [0.0233, -0.0125], "area_A2": 65.97, "weight": 0.723, "values": {"electron_barrier_eV": 1.247, "hole_barrier_eV": 0.998, "work_function_of_slab_underside_eV": 4.914, "vacuum_level_change_on_adding_sheet_eV": 0.091, "rigid_work_of_separation_J_per_m2": 0.281, "spacing_between_outer_planes_A": 3.147}, "largest_force_eV_per_A": 0.005, "structure_from_learned_potential": {"cell_A": [[5.642, 5.847, 0.0], [-5.642, 5.847, 0.0], [0.0, 0.0, 33.732]], "symbols": ["Se", "Se", "Pd", "Pd", "Se", "Se", "Se", "Se", "Pd", "Pd", "Se", "Se", "Se", "Se", "Se", "Se", "Se", "Zr", "Zr", "Zr", "Zr", "Zr", "Si", "Si", "Si", "Si", "Si", "Si", "Si", "Si", "Si", "Si", "Zr", "Zr", "Zr", "Zr", "Zr", "Se", "Se", "Se", "Se", "Se", "Se", "Se", "Se", "Se", "Se", "Zr", "Zr", "Zr", "Zr", "Zr", "Si", "Si", "Si", "Si", "Si", "Si", "Si", "Si", "Si", "Si", "Zr", "Zr", "Zr", "Zr", "Zr", "Se", "Se", "Se", "Se", "Se"], "positions_A": [[1.642, 6.369, 26.73], [3.214, 9.252, 26.725], [3.848, 7.044, 25.902], [6.682, 9.97, 26.005], [4.465, 10.65, 25.289], [6.091, 7.738, 25.223], [1.612, 12.178, 26.732], [3.278, 15.147, 26.73], [3.836, 12.892, 25.989], [6.661, 15.802, 25.885], [4.427, 16.487, 25.129], [6.048, 13.543, 25.195], [2.268, 7.012, 22.055], [1.126, 3.515, 22.058], [0.009, -0.006, 22.036], [-1.129, 8.179, 22.053], [-2.265, 4.678, 22.008], [0.005, 5.848, 20.934], [-1.127, 2.338, 20.941], [3.387, 4.677, 20.944], [-3.382, 7.019, 20.939], [1.13, 9.348, 20.941], [1.695, 5.262, 18.788], [0.565, 1.755, 18.788], [-0.564, 9.937, 18.789], [-1.693, 6.432, 18.786], [-2.82, 2.921, 18.787], [0.565, 7.6, 18.798], [-0.563, 4.093, 18.797], [3.951, 6.43, 18.799], [2.821, 2.925, 18.799], [-3.95, 5.262, 18.797], [2.257, 7.016, 16.638], [1.128, 3.508, 16.638], [0.0, 0.0, 16.638], [-1.128, 8.185, 16.638], [-2.257, 4.677, 16.638], [0.0, 5.847, 15.614], [-1.128, 2.339, 15.614], [3.385, 4.677, 15.614], [-3.385, 7.016, 15.614], [1.128, 9.354, 15.614], [2.257, 7.016, 13.462], [1.128, 3.508, 13.462], [0.0, 0.0, 13.462], [-1.128, 8.185, 13.462], [-2.257, 4.677, 13.462], [0.0, 5.847, 12.437], [-1.128, 2.339, 12.437], [3.385, 4.677, 12.437], [-3.385, 7.016, 12.437], [1.128, 9.354, 12.437], [1.692, 5.262, 10.277], [0.564, 1.754, 10.277], [-0.564, 9.939, 10.277], [-1.692, 6.431, 10.277], [-2.821, 2.923, 10.277], [0.564, 7.6, 10.277], [-0.564, 4.093, 10.277], [3.949, 6.431, 10.277], [2.821, 2.923, 10.277], [-3.949, 5.262, 10.277], [2.257, 7.016, 8.127], [1.128, 3.508, 8.127], [0.0, 0.0, 8.127], [-1.128, 8.185, 8.127], [-2.257, 4.677, 8.127], [0.0, 5.847, 7.0], [-1.128, 2.339, 7.0], [3.385, 4.677, 7.0], [-3.385, 7.016, 7.0], [1.128, 9.354, 7.0]]}, "structure_after_dft": {"cell_A": [[5.642, 5.847, 0.0], [-5.642, 5.847, 0.0], [0.0, 0.0, 33.732]], "symbols": ["Se", "Se", "Pd", "Pd", "Se", "Se", "Se", "Se", "Pd", "Pd", "Se", "Se", "Se", "Se", "Se", "Se", "Se", "Zr", "Zr", "Zr", "Zr", "Zr", "Si", "Si", "Si", "Si", "Si", "Si", "Si", "Si", "Si", "Si", "Zr", "Zr", "Zr", "Zr", "Zr", "Se", "Se", "Se", "Se", "Se", "Se", "Se", "Se", "Se", "Se", "Zr", "Zr", "Zr", "Zr", "Zr", "Si", "Si", "Si", "Si", "Si", "Si", "Si", "Si", "Si", "Si", "Zr", "Zr", "Zr", "Zr", "Zr", "Se", "Se", "Se", "Se", "Se"], "positions_A": [[1.678, 6.308, 26.677], [3.229, 9.188, 26.652], [3.873, 6.985, 25.847], [6.71, 9.918, 25.96], [4.506, 10.604, 25.226], [6.107, 7.701, 25.165], [1.648, 12.107, 26.647], [3.299, 15.076, 26.668], [3.865, 12.835, 25.922], [6.688, 15.745, 25.807], [4.45, 16.442, 25.068], [6.074, 13.491, 25.129], [2.27, 7.016, 22.012], [1.123, 3.524, 22.012], [0.008, -0.0, 21.994], [-1.132, 8.183, 22.015], [-2.276, 4.68, 21.969], [0.002, 5.85, 20.892], [-1.129, 2.341, 20.89], [3.384, 4.681, 20.899], [-3.385, 7.02, 20.89], [1.126, 9.352, 20.89], [1.694, 5.263, 18.749], [0.564, 1.756, 18.746], [-0.566, 9.94, 18.748], [-1.693, 6.434, 18.747], [-2.821, 2.923, 18.746], [0.563, 7.6, 18.761], [-0.564, 4.094, 18.76], [3.95, 6.432, 18.762], [2.821, 2.926, 18.763], [-3.951, 5.263, 18.76], [2.257, 7.016, 16.601], [1.128, 3.508, 16.601], [0.0, 0.0, 16.601], [-1.128, 8.185, 16.601], [-2.257, 4.677, 16.601], [0.0, 5.847, 15.59], [-1.128, 2.339, 15.59], [3.385, 4.677, 15.59], [-3.385, 7.016, 15.59], [1.128, 9.354, 15.59], [2.257, 7.016, 13.491], [1.128, 3.508, 13.491], [0.0, 0.0, 13.491], [-1.128, 8.185, 13.491], [-2.257, 4.677, 13.491], [0.0, 5.847, 12.479], [-1.128, 2.339, 12.479], [3.385, 4.677, 12.479], [-3.385, 7.016, 12.479], [1.128, 9.354, 12.479], [1.692, 5.262, 10.326], [0.564, 1.754, 10.326], [-0.564, 9.939, 10.326], [-1.692, 6.431, 10.326], [-2.821, 2.923, 10.326], [0.564, 7.6, 10.326], [-0.564, 4.093, 10.326], [3.949, 6.431, 10.326], [2.821, 2.923, 10.326], [-3.949, 5.262, 10.326], [2.257, 7.016, 8.186], [1.128, 3.508, 8.186], [0.0, 0.0, 8.186], [-1.128, 8.185, 8.186], [-2.257, 4.677, 8.186], [0.0, 5.847, 7.071], [-1.128, 2.339, 7.071], [3.385, 4.677, 7.071], [-3.385, 7.016, 7.071], [1.128, 9.354, 7.071]]}}, {"contact_thickness": "2 layers", "contact_strains": [0.0035, -0.0317], "area_A2": 164.92, "weight": 0.277, "values": {"electron_barrier_eV": 1.153, "hole_barrier_eV": 1.092, "work_function_of_slab_underside_eV": 4.886, "vacuum_level_change_on_adding_sheet_eV": 0.022, "rigid_work_of_separation_J_per_m2": 0.274, "spacing_between_outer_planes_A": 3.203}, "largest_force_eV_per_A": 0.008, "structure_from_learned_potential": {"cell_A": [[-11.283, 5.847, 0.0], [-5.642, -11.693, 0.0], [0.0, 0.0, 34.326]], "symbols": ["Se", "Se", "Pd", "Pd", "Se", "Se", "Se", "Se", "Pd", "Pd", "Se", "Se", "Se", "Se", "Pd", "Pd", "Se", "Se", "Se", "Se", "Pd", "Pd", "Se", "Se", "Se", "Se", "Pd", "Pd", "Se", "Se", "Se", "Se", "Se", "Se", "Se", "Se", "Se", "Se", "Se", "Se", "Se", "Se", "Se", "Zr", "Zr", "Zr", "Zr", "Zr", "Zr", "Zr", "Zr", "Zr", "Zr", "Zr", "Zr", "Zr", "Si", "Si", "Si", "Si", "Si", "Si", "Si", "Si", "Si", "Si", "Si", "Si", "Si", "Si", "Si", "Si", "Si", "Si", "Si", "Si", "Si", "Si", "Si", "Si", "Si", "Si", "Zr", "Zr", "Zr", "Zr", "Zr", "Zr", "Zr", "Zr", "Zr", "Zr", "Zr", "Zr", "Zr", "Se", "Se", "Se", "Se", "Se", "Se", "Se", "Se", "Se", "Se", "Se", "Se", "Se", "Se", "Se", "Se", "Se", "Se", "Se", "Se", "Se", "Se", "Se", "Se", "Se", "Se", "Zr", "Zr", "Zr", "Zr", "Zr", "Zr", "Zr", "Zr", "Zr", "Zr", "Zr", "Zr", "Zr", "Si", "Si", "Si", "Si", "Si", "Si", "Si", "Si", "Si", "Si", "Si", "Si", "Si", "Si", "Si", "Si", "Si", "Si", "Si", "Si", "Si", "Si", "Si", "Si", "Si", "Si", "Zr", "Zr", "Zr", "Zr", "Zr", "Zr", "Zr", "Zr", "Zr", "Zr", "Zr", "Zr", "Zr", "Se", "Se", "Se", "Se", "Se", "Se", "Se", "Se", "Se", "Se", "Se", "Se", "Se"], "positions_A": [[-25.552, -11.789, 27.232], [-23.962, -8.88, 27.136], [-23.373, -11.111, 26.337], [-20.557, -8.182, 26.399], [-22.772, -7.461, 25.652], [-21.148, -10.414, 25.578], [-25.617, -5.963, 27.232], [-24.021, -3.051, 27.321], [-23.388, -5.26, 26.497], [-20.546, -2.339, 26.52], [-22.793, -1.664, 25.845], [-21.146, -4.582, 25.795], [-19.993, -11.771, 27.154], [-18.34, -8.878, 27.176], [-17.752, -11.116, 26.422], [-14.93, -8.204, 26.453], [-17.144, -7.516, 25.648], [-15.514, -10.456, 25.681], [-19.938, -5.983, 27.277], [-18.303, -3.026, 27.22], [-17.74, -5.276, 26.449], [-14.926, -2.343, 26.451], [-17.134, -1.684, 25.643], [-15.508, -4.602, 25.726], [-14.366, -5.974, 27.286], [-12.74, -3.017, 27.326], [-12.132, -5.266, 26.571], [-9.287, -2.349, 26.46], [-11.538, -1.692, 25.765], [-9.926, -4.59, 25.781], [-4.34, -6.757, 22.44], [-7.385, -8.555, 22.433], [0.002, 0.004, 22.428], [-3.043, -1.794, 22.463], [-6.075, -3.611, 22.444], [-9.108, -5.404, 22.407], [-12.152, -7.193, 22.395], [-4.784, 1.354, 22.397], [-7.811, -0.452, 22.448], [-10.836, -2.256, 22.403], [-13.878, -4.044, 22.434], [-9.544, 2.71, 22.427], [-12.581, 0.893, 22.463], [-6.723, -6.08, 21.283], [-9.76, -7.871, 21.27], [-2.387, 0.672, 21.28], [-5.426, -1.129, 21.284], [-8.453, -2.926, 21.279], [-11.497, -4.724, 21.27], [-14.536, -6.515, 21.275], [-7.166, 2.021, 21.274], [-10.193, 0.225, 21.285], [-13.233, -1.576, 21.282], [-4.988, -9.221, 21.279], [-11.938, 3.371, 21.292], [-3.685, -4.275, 21.294], [-5.858, -7.648, 19.127], [-8.897, -9.448, 19.124], [-1.52, -0.903, 19.131], [-4.556, -2.702, 19.133], [-7.592, -4.501, 19.127], [-10.632, -6.298, 19.121], [-8.031, 3.597, 19.124], [-6.294, 0.446, 19.127], [-9.329, -1.351, 19.128], [-12.368, -3.149, 19.125], [-15.407, -4.947, 19.126], [-11.068, 1.798, 19.133], [-2.821, -5.848, 19.132], [-5.205, -5.173, 19.124], [-8.243, -6.972, 19.115], [-6.51, -10.12, 19.119], [-3.906, -0.227, 19.121], [-6.942, -2.025, 19.119], [-9.978, -3.823, 19.116], [-13.019, -5.622, 19.114], [-5.643, 2.922, 19.114], [-8.681, 1.122, 19.118], [-11.716, -0.674, 19.122], [-14.754, -2.474, 19.12], [-10.417, 4.271, 19.122], [-2.17, -3.374, 19.126], [-4.34, -6.746, 16.958], [-7.377, -8.545, 16.958], [0.0, 0.0, 16.958], [-3.038, -1.799, 16.958], [-6.076, -3.598, 16.958], [-9.113, -5.397, 16.958], [-12.151, -7.196, 16.958], [-4.774, 1.349, 16.958], [-7.811, -0.45, 16.958], [-10.849, -2.249, 16.958], [-13.887, -4.048, 16.958], [-9.547, 2.698, 16.958], [-12.585, 0.9, 16.958], [-6.726, -6.071, 15.879], [-9.764, -7.87, 15.879], [-2.387, 0.675, 15.879], [-5.425, -1.124, 15.879], [-8.462, -2.923, 15.879], [-11.5, -4.722, 15.879], [-14.538, -6.521, 15.879], [-7.16, 2.024, 15.879], [-10.198, 0.225, 15.879], [-13.236, -1.574, 15.879], [-4.991, -9.22, 15.879], [-11.934, 3.373, 15.879], [-3.689, -4.272, 15.879], [-4.34, -6.746, 13.577], [-7.377, -8.545, 13.577], [0.0, 0.0, 13.577], [-3.038, -1.799, 13.577], [-6.076, -3.598, 13.577], [-9.113, -5.397, 13.577], [-12.151, -7.196, 13.577], [-4.774, 1.349, 13.577], [-7.811, -0.45, 13.577], [-10.849, -2.249, 13.577], [-13.887, -4.048, 13.577], [-9.547, 2.698, 13.577], [-12.585, 0.9, 13.577], [-6.726, -6.071, 12.494], [-9.764, -7.87, 12.494], [-2.387, 0.675, 12.494], [-5.425, -1.124, 12.494], [-8.462, -2.923, 12.494], [-11.5, -4.722, 12.494], [-14.538, -6.521, 12.494], [-7.16, 2.024, 12.494], [-10.198, 0.225, 12.494], [-13.236, -1.574, 12.494], [-4.991, -9.22, 12.494], [-11.934, 3.373, 12.494], [-3.689, -4.272, 12.494], [-5.858, -7.646, 10.325], [-8.896, -9.444, 10.325], [-1.519, -0.9, 10.325], [-4.557, -2.698, 10.325], [-7.594, -4.497, 10.325], [-10.632, -6.296, 10.325], [-8.028, 3.598, 10.325], [-6.292, 0.45, 10.325], [-9.33, -1.349, 10.325], [-12.368, -3.148, 10.325], [-15.406, -4.947, 10.325], [-11.066, 1.799, 10.325], [-2.821, -5.847, 10.325], [-5.208, -5.172, 10.325], [-8.245, -6.971, 10.325], [-6.51, -10.119, 10.325], [-3.906, -0.225, 10.325], [-6.944, -2.024, 10.325], [-9.981, -3.823, 10.325], [-13.019, -5.622, 10.325], [-5.642, 2.923, 10.325], [-8.679, 1.124, 10.325], [-11.717, -0.675, 10.325], [-14.755, -2.474, 10.325], [-10.415, 4.272, 10.325], [-2.17, -3.373, 10.325], [-4.34, -6.746, 8.167], [-7.377, -8.545, 8.167], [0.0, 0.0, 8.167], [-3.038, -1.799, 8.167], [-6.076, -3.598, 8.167], [-9.113, -5.397, 8.167], [-12.151, -7.196, 8.167], [-4.774, 1.349, 8.167], [-7.811, -0.45, 8.167], [-10.849, -2.249, 8.167], [-13.887, -4.048, 8.167], [-9.547, 2.698, 8.167], [-12.585, 0.9, 8.167], [-6.726, -6.071, 7.0], [-9.764, -7.87, 7.0], [-2.387, 0.675, 7.0], [-5.425, -1.124, 7.0], [-8.462, -2.923, 7.0], [-11.5, -4.722, 7.0], [-14.538, -6.521, 7.0], [-7.16, 2.024, 7.0], [-10.198, 0.225, 7.0], [-13.236, -1.574, 7.0], [-4.991, -9.22, 7.0], [-11.934, 3.373, 7.0], [-3.689, -4.272, 7.0]]}, "structure_after_dft": {"cell_A": [[-11.283, 5.847, 0.0], [-5.642, -11.693, 0.0], [0.0, 0.0, 34.326]], "symbols": ["Se", "Se", "Pd", "Pd", "Se", "Se", "Se", "Se", "Pd", "Pd", "Se", "Se", "Se", "Se", "Pd", "Pd", "Se", "Se", "Se", "Se", "Pd", "Pd", "Se", "Se", "Se", "Se", "Pd", "Pd", "Se", "Se", "Se", "Se", "Se", "Se", "Se", "Se", "Se", "Se", "Se", "Se", "Se", "Se", "Se", "Zr", "Zr", "Zr", "Zr", "Zr", "Zr", "Zr", "Zr", "Zr", "Zr", "Zr", "Zr", "Zr", "Si", "Si", "Si", "Si", "Si", "Si", "Si", "Si", "Si", "Si", "Si", "Si", "Si", "Si", "Si", "Si", "Si", "Si", "Si", "Si", "Si", "Si", "Si", "Si", "Si", "Si", "Zr", "Zr", "Zr", "Zr", "Zr", "Zr", "Zr", "Zr", "Zr", "Zr", "Zr", "Zr", "Zr", "Se", "Se", "Se", "Se", "Se", "Se", "Se", "Se", "Se", "Se", "Se", "Se", "Se", "Se", "Se", "Se", "Se", "Se", "Se", "Se", "Se", "Se", "Se", "Se", "Se", "Se", "Zr", "Zr", "Zr", "Zr", "Zr", "Zr", "Zr", "Zr", "Zr", "Zr", "Zr", "Zr", "Zr", "Si", "Si", "Si", "Si", "Si", "Si", "Si", "Si", "Si", "Si", "Si", "Si", "Si", "Si", "Si", "Si", "Si", "Si", "Si", "Si", "Si", "Si", "Si", "Si", "Si", "Si", "Zr", "Zr", "Zr", "Zr", "Zr", "Zr", "Zr", "Zr", "Zr", "Zr", "Zr", "Zr", "Zr", "Se", "Se", "Se", "Se", "Se", "Se", "Se", "Se", "Se", "Se", "Se", "Se", "Se"], "positions_A": [[-25.532, -11.796, 27.107], [-23.964, -8.896, 26.972], [-23.371, -11.119, 26.191], [-20.553, -8.186, 26.265], [-22.754, -7.442, 25.518], [-21.148, -10.405, 25.439], [-25.601, -5.986, 27.106], [-24.036, -3.075, 27.211], [-23.385, -5.264, 26.374], [-20.544, -2.34, 26.427], [-22.783, -1.659, 25.76], [-21.142, -4.571, 25.702], [-19.997, -11.776, 27.03], [-18.356, -8.897, 27.058], [-17.761, -11.126, 26.317], [-14.93, -8.215, 26.338], [-17.14, -7.51, 25.543], [-15.528, -10.458, 25.577], [-19.928, -6.008, 27.168], [-18.309, -3.041, 27.117], [-17.74, -5.282, 26.346], [-14.931, -2.347, 26.348], [-17.129, -1.69, 25.527], [-15.518, -4.596, 25.635], [-14.364, -6.002, 27.182], [-12.763, -3.039, 27.236], [-12.137, -5.273, 26.489], [-9.288, -2.355, 26.342], [-11.546, -1.695, 25.681], [-9.95, -4.583, 25.682], [-4.339, -6.76, 22.414], [-7.389, -8.559, 22.404], [0.001, 0.013, 22.398], [-3.044, -1.79, 22.445], [-6.081, -3.616, 22.417], [-9.103, -5.413, 22.379], [-12.156, -7.185, 22.37], [-4.794, 1.359, 22.373], [-7.818, -0.446, 22.422], [-10.831, -2.256, 22.378], [-13.873, -4.04, 22.407], [-9.544, 2.72, 22.397], [-12.58, 0.898, 22.443], [-6.723, -6.081, 21.254], [-9.765, -7.872, 21.243], [-2.391, 0.674, 21.257], [-5.429, -1.128, 21.264], [-8.454, -2.926, 21.252], [-11.496, -4.722, 21.244], [-14.539, -6.511, 21.248], [-7.17, 2.026, 21.247], [-10.198, 0.23, 21.26], [-13.232, -1.573, 21.26], [-4.99, -9.22, 21.253], [-11.94, 3.376, 21.269], [-3.686, -4.273, 21.276], [-5.857, -7.647, 19.106], [-8.898, -9.447, 19.104], [-1.521, -0.901, 19.111], [-4.556, -2.701, 19.115], [-7.591, -4.5, 19.106], [-10.632, -6.296, 19.1], [-8.031, 3.601, 19.103], [-6.295, 0.447, 19.108], [-9.329, -1.347, 19.108], [-12.366, -3.145, 19.105], [-15.406, -4.944, 19.104], [-11.068, 1.802, 19.113], [-2.82, -5.844, 19.114], [-5.204, -5.172, 19.101], [-8.244, -6.973, 19.092], [-6.511, -10.12, 19.097], [-3.909, -0.228, 19.1], [-6.942, -2.024, 19.098], [-9.977, -3.822, 19.092], [-13.018, -5.619, 19.092], [-5.645, 2.923, 19.09], [-8.683, 1.124, 19.095], [-11.716, -0.672, 19.1], [-14.752, -2.472, 19.098], [-10.419, 4.273, 19.098], [-2.171, -3.373, 19.106], [-4.34, -6.746, 16.936], [-7.377, -8.545, 16.936], [0.0, 0.0, 16.936], [-3.038, -1.799, 16.936], [-6.076, -3.598, 16.936], [-9.113, -5.397, 16.936], [-12.151, -7.196, 16.936], [-4.774, 1.349, 16.936], [-7.811, -0.45, 16.936], [-10.849, -2.249, 16.936], [-13.887, -4.048, 16.936], [-9.547, 2.698, 16.936], [-12.585, 0.9, 16.936], [-6.726, -6.071, 15.872], [-9.764, -7.87, 15.872], [-2.387, 0.675, 15.872], [-5.425, -1.124, 15.872], [-8.462, -2.923, 15.872], [-11.5, -4.722, 15.872], [-14.538, -6.521, 15.872], [-7.16, 2.024, 15.872], [-10.198, 0.225, 15.872], [-13.236, -1.574, 15.872], [-4.991, -9.22, 15.872], [-11.934, 3.373, 15.872], [-3.689, -4.272, 15.872], [-4.34, -6.746, 13.622], [-7.377, -8.545, 13.622], [0.0, 0.0, 13.622], [-3.038, -1.799, 13.622], [-6.076, -3.598, 13.622], [-9.113, -5.397, 13.622], [-12.151, -7.196, 13.622], [-4.774, 1.349, 13.622], [-7.811, -0.45, 13.622], [-10.849, -2.249, 13.622], [-13.887, -4.048, 13.622], [-9.547, 2.698, 13.622], [-12.585, 0.9, 13.622], [-6.726, -6.071, 12.557], [-9.764, -7.87, 12.557], [-2.387, 0.675, 12.557], [-5.425, -1.124, 12.557], [-8.462, -2.923, 12.557], [-11.5, -4.722, 12.557], [-14.538, -6.521, 12.557], [-7.16, 2.024, 12.557], [-10.198, 0.225, 12.557], [-13.236, -1.574, 12.557], [-4.991, -9.22, 12.557], [-11.934, 3.373, 12.557], [-3.689, -4.272, 12.557], [-5.858, -7.646, 10.392], [-8.896, -9.444, 10.392], [-1.519, -0.9, 10.392], [-4.557, -2.698, 10.392], [-7.594, -4.497, 10.392], [-10.632, -6.296, 10.392], [-8.028, 3.598, 10.392], [-6.292, 0.45, 10.392], [-9.33, -1.349, 10.392], [-12.368, -3.148, 10.392], [-15.406, -4.947, 10.392], [-11.066, 1.799, 10.392], [-2.821, -5.847, 10.392], [-5.208, -5.172, 10.392], [-8.245, -6.971, 10.392], [-6.51, -10.119, 10.392], [-3.906, -0.225, 10.392], [-6.944, -2.024, 10.392], [-9.981, -3.823, 10.392], [-13.019, -5.622, 10.392], [-5.642, 2.923, 10.392], [-8.679, 1.124, 10.392], [-11.717, -0.675, 10.392], [-14.755, -2.474, 10.392], [-10.415, 4.272, 10.392], [-2.17, -3.373, 10.392], [-4.34, -6.746, 8.236], [-7.377, -8.545, 8.236], [0.0, 0.0, 8.236], [-3.038, -1.799, 8.236], [-6.076, -3.598, 8.236], [-9.113, -5.397, 8.236], [-12.151, -7.196, 8.236], [-4.774, 1.349, 8.236], [-7.811, -0.45, 8.236], [-10.849, -2.249, 8.236], [-13.887, -4.048, 8.236], [-9.547, 2.698, 8.236], [-12.585, 0.9, 8.236], [-6.726, -6.071, 7.085], [-9.764, -7.87, 7.085], [-2.387, 0.675, 7.085], [-5.425, -1.124, 7.085], [-8.462, -2.923, 7.085], [-11.5, -4.722, 7.085], [-14.538, -6.521, 7.085], [-7.16, 2.024, 7.085], [-10.198, 0.225, 7.085], [-13.236, -1.574, 7.085], [-4.991, -9.22, 7.085], [-11.934, 3.373, 7.085], [-3.689, -4.272, 7.085]]}}], "run_times": ["starting structure from the learned potential PET-MAD, 2 runs (72 to 186 atoms): 54 to 58 s each on 16 vCPUs (AMD EPYC, Intel Xeon).", "r²SCAN+rVV10 relaxation in our DFT code (72 atoms): 282 s on 16 vCPUs (AMD EPYC).", "r²SCAN+rVV10 single point in our DFT code, 2 runs (72 to 186 atoms): 102 to 248 s each on 60 vCPUs (AMD EPYC).", "r²SCAN+rVV10 single points on the whole and its two parts in our DFT code (72 atoms): 76 s on 16 vCPUs (AMD EPYC).", "r²SCAN+rVV10 relaxation in our DFT code (186 atoms): 2,445 s on 60 vCPUs (AMD EPYC).", "r²SCAN+rVV10 single points on the whole and its two parts in our DFT code (186 atoms): 333 s on 60 vCPUs (AMD EPYC)."]}